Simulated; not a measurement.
{"formula": "Y2Pt4CuSi3", "space_group": "P-4m2", "property": "plasma frequency and Fermi velocity", "method": {"name": "r²SCAN", "program": "The DFT code and BoltzTraP2 26.3.1", "known_error": "In our tests on 28 metals, its plasma frequencies missed the measured ones by 13% in the median and were mostly too high, most of all in the magnets Fe and FeSn, at 1.7 and 2.6 times the measured."}, "notes": ["BoltzTraP2 interpolated the bands from 312 irreducible k-points. The sums over the Fermi surface are at 300 K, without spin–orbit coupling. The plasma frequency is Drude's, unscreened. All electrons are taken to have one mean free path λ, which isn't calculated. Correlations that make electrons heavier are left out."], "structure": {"cell": {"a": 4.175, "c": 9.857}, "sites": [["Y", "2g", 0, 0.5, 0.2587], ["Pt", "1a", 0, 0, 0], ["Pt", "1b", 0.5, 0.5, 0], ["Pt", "2g", 0, 0.5, 0.6324], ["Cu", "1c", 0.5, 0.5, 0.5], ["Si", "1d", 0, 0, 0.5], ["Si", "2g", 0, 0.5, 0.8678]], "relaxed_in": "r²SCAN", "starting_structure": "a calculated one from the Alexandria database"}, "values": {"plasma_frequency_eV": 4.4, "rms_fermi_velocity_1e5_m_per_s": 5.49, "resistivity_times_mean_free_path_1e-16_ohm_m2": 14.7, "lowest_plasma_frequency_eV": 2.98, "highest_plasma_frequency_eV": 4.96, "resistivity_times_mean_free_path_along_best_axis_1e-16_ohm_m2": 11.4, "resistivity_times_mean_free_path_along_worst_axis_1e-16_ohm_m2": 35.0}, "ground_state": {"method": "r²SCAN", "program": "dft", "energy_above_hull_meV_per_atom": 8, "magnetic_order": "none"}, "notes_on_the_results": {"notes": ["The plasma frequency is 4.96 eV in the ab plane and 2.98 along c, with a root mean square of 4.40. On their own k-mesh, these sums have 0.42 states per eV and atom at the Fermi level.", "The resistivity times λ is 11.4 × 10⁻¹⁶ Ω m² in the ab plane and 35.0 along c, with a harmonic mean of 14.7."]}, "run_times": {"this_property": ["r²SCAN single point with band energies (10 atoms, 256 k-points, bands at 56 k-points): 26 s on 4 vCPUs (AMD EPYC).", "r²SCAN single point with band energies, 4 runs (10 atoms, 256 k-points): from 12 s (bands at 126 k-points) to 22 s (bands at 320 k-points) on 16 vCPUs (AMD EPYC), summing to 69 s.", "BoltzTraP2, band interpolation and Boltzmann transport, 3 runs (10 atoms, 8 bands): from 6 s (56 irreducible k-points) to 7 s (312 irreducible k-points) on 4 vCPUs (AMD EPYC), summing to 20 s.", "Together these used 21 vCPU-minutes."]}}